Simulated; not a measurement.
{"formula": "Zr3Se4", "space_group": "Cmmm", "property": "plasma frequency and Fermi velocity", "method": {"name": "r²SCAN", "program": "The DFT code and BoltzTraP2 26.3.1", "known_error": "In our tests on 28 metals, its plasma frequencies missed the measured ones by 13% in the median and were mostly too high, most of all in the magnets Fe and FeSn, at 1.7 and 2.6 times the measured."}, "notes": ["BoltzTraP2 interpolated the bands from 235 irreducible k-points. The sums over the Fermi surface are at 300 K, without spin–orbit coupling. The plasma frequency is Drude's, unscreened. All electrons are taken to have one mean free path λ, which isn't calculated. Correlations that make electrons heavier are left out."], "caution": "The crystal's structure or ground state is in some doubt; see the notes after the results.", "values": {"plasma_frequency_eV": 4.35, "rms_fermi_velocity_1e5_m_per_s": 5.32, "resistivity_times_mean_free_path_1e-16_ohm_m2": 15.7, "lowest_plasma_frequency_eV": 3.77, "highest_plasma_frequency_eV": 5.2, "resistivity_times_mean_free_path_along_best_axis_1e-16_ohm_m2": 11.7, "resistivity_times_mean_free_path_along_worst_axis_1e-16_ohm_m2": 19.3}, "structure": {"cell": {"a": 7.76, "b": 10.651, "c": 3.798}, "sites": [["Zr", "2a", 0, 0, 0], ["Zr", "4f", 0.25, 0.25, 0.5], ["Se", "4h", 0.256, 0, 0.5], ["Se", "4i", 0, 0.2627, 0]], "relaxed_in": "r²SCAN", "starting_structure": "a calculated one from the Materials Project"}, "ground_state": {"method": "r²SCAN", "program": "dft", "energy_above_hull_meV_per_atom": 89, "magnetic_order": "none"}, "notes_on_the_results": {"notes": ["The plasma frequency is 5.20 eV along c, 3.93 along a and 3.77 along b, with a root mean square of 4.35. On their own k-mesh, these sums have 0.57 states per eV and atom at the Fermi level.", "The resistivity times λ is 11.7 × 10⁻¹⁶ Ω m² along c, 18.7 along b and 19.3 along a, with a harmonic mean of 15.7.", "The remaining notes are on the crystal's structure and ground state.", "Another structure of this formula, one built by analogy with a form of Ti₃Se₄, in space group P6_3/m, lies 70 meV per atom below the crystal."]}, "run_times": {"this_property": ["r²SCAN single point with band energies (7 atoms, 288 k-points, bands at 88 k-points): 15 s on 4 vCPUs (AMD EPYC).", "r²SCAN single point with band energies, 2 runs (7 atoms, 288 k-points): 9 s (bands at 235 k-points) and 11 s (bands at 320 k-points) on 16 vCPUs (AMD EPYC).", "BoltzTraP2, band interpolation and Boltzmann transport, 2 runs (7 atoms, 5 bands): 4 s (88 irreducible k-points) and 4 s (235 irreducible k-points) on 4 vCPUs (Intel Xeon).", "Together these used 6.9 vCPU-minutes."]}}